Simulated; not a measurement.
{"material": "amorphous Sc₀.₉Ta₀.₁O₁.₆ on 4H-SiC", "family": "amorphous insulators on GaN and silicon carbide", "design": {"channel": "4H-SiC", "host": "Sc", "guest": "Ta", "share": 0.1, "nitrogen": 0}, "what": "one cell of amorphous Sc₀.₉Ta₀.₁O₁.₆", "formula": "Sc36Ta4O64", "method": "Quenched from the melt with the learned potential PET-MAD, which also gave the vibrations, and relaxed with its cell in r²SCAN (our DFT code). The gap with vibrations is from one snapshot, so its difference from the gap at rest is noisy. A gap is at Γ. It passes over one filled level for every 20 anions, and up to as many empty ones that are spread over fewer than ten atoms. The number of empty levels that are passed over is 0 in r²SCAN, 1 in HSE06, and in dielectric-dependent PBE0 1 at rest and 1 in the snapshot. So those four gaps may not all end on the same level. With no empty level passed over in each, and the same filled ones, the gaps would be 4.11, 5.24, 5.85 and 5.21 eV. Our DFT code is version 0.2.0, and VASP is version 6.6.1, in our patched build r10. PET-MAD gives forces in two ways, as the gradient of its energy and by a quicker direct prediction, which needn't agree with it. This cell was quenched with the gradient, and the glasses in the method's own check against measurements with the direct forces. The optical permittivity is from r²SCAN in VASP.", "check_against_measurements": {"summary": "Barriers for holes were compared with 18 photoemission values from three groups, mostly of simple oxides on GaN. A change of insulator within one group's values was 0.63 eV off, against 1.03 eV for predicting no change, but among the metal oxides alone it was hardly better than predicting no change. Barriers for electrons failed the same check (1.6 eV off, no better than no change), and oxynitrides, the interface's own dipole and the other properties are unchecked.", "properties": {"barrier for holes": {"bar": "missed, with an error in a change of 0.63 eV, where 0.5 was allowed and predicting no change gives 1.03", "least_change_taken_as_resolved": "0.65 eV"}}, "failed": {"barrier for electrons": "an error in a change of 1.63 eV, against a bar of 0.50 and 1.60 for predicting no change"}}, "known_limit": "Against 12 measured cases on GaN and SiC, ten of this method's conduction edges were within about 0.8 eV, as often high as low. MgO's was about 3 eV too low, and that of an oxide of Al and Ti 1.5 eV too high. So a change in the barrier for electrons between insulators was no better than predicting none.", "caveats": ["By our own rule, a cell is partly crystallised if its cations' strongest Bragg peak is over half a perfect crystal's. Glassy ones have 0.15 to 0.4 of it, and some lie between.", "The hybrid's gaps of these glasses can miss those of real films by about 2 eV either way. Silica's is 9.9 eV against a measured 8.9 (Afanas'ev and Stesmans, 2000), and MgO's barriers on GaN are 2.3 eV for holes and 0.1 for electrons, against a measured 1.2 and 2.8 (Supardan and colleagues, 2019)."], "quench_ps": 14.4, "partly_crystallised": false, "density_g_cm3": 4.375, "optical_permittivity_zz": 4.271, "gap_ev": {"r2scan": 4.11, "hse06": 5.322, "dielectric_dependent_pbe0": 5.937, "dielectric_dependent_pbe0_with_vibrations": 5.427}, "cations": {"Sc": {"anions_around": 6.139, "median_bond_angstrom": 2.122}, "Ta": {"anions_around": 5.5, "median_bond_angstrom": 1.972}}, "largest_force_left_ev_angstrom": 0.027, "structure_from_learned_potential": {"lattice_angstrom": [[10.886, 0.0, 0.0], [0.0, 10.886, 0.0], [0.0, 0.0, 10.886]], "sites_fractional": [["O", 0.1544, 0.051, 0.7068], ["Sc", 0.9637, 0.4752, 0.7468], ["Sc", 0.1356, 0.2605, 0.0517], ["Sc", 0.634, 0.798, 0.0208], ["O", 0.7935, 0.4241, 0.6479], ["O", 0.7929, 0.4233, 0.1533], ["O", 0.2905, 0.7914, 0.2352], ["Sc", 0.6723, 0.0483, 0.1277], ["Sc", 0.0558, 0.1892, 0.769], ["Sc", 0.6211, 0.4972, 0.1964], ["O", 0.9171, 0.6567, 0.7943], ["O", 0.5546, 0.0866, 0.7522], ["Sc", 0.7363, 0.2996, 0.0072], ["Sc", 0.8463, 0.2537, 0.5815], ["O", 0.883, 0.1364, 0.7189], ["O", 0.6066, 0.9747, 0.953], ["O", 0.7045, 0.0861, 0.5151], ["O", 0.6659, 0.8379, 0.584], ["Sc", 0.0692, 0.7092, 0.8969], ["O", 0.9804, 0.6457, 0.0739], ["Sc", 0.6275, 0.7495, 0.3122], ["Sc", 0.5181, 0.7141, 0.5825], ["O", 0.4879, 0.6305, 0.2218], ["O", 0.7285, 0.5916, 0.3957], ["O", 0.3604, 0.6115, 0.6881], ["Sc", 0.8133, 0.5722, 0.009], ["O", 0.1827, 0.8041, 0.7394], ["Sc", 0.6569, 0.4716, 0.5213], ["O", 0.9874, 0.4653, 0.3455], ["Sc", 0.3701, 0.2461, 0.3103], ["O", 0.2411, 0.5258, 0.4728], ["O", 0.2354, 0.7358, 0.966], ["Sc", 0.6231, 0.1984, 0.3858], ["O", 0.0108, 0.9886, 0.4408], ["O", 0.8882, 0.7686, 0.5812], ["O", 0.5704, 0.189, 0.0403], ["O", 0.6871, 0.2705, 0.8334], ["Sc", 0.0983, 0.3935, 0.4894], ["O", 0.4774, 0.8063, 0.4098], ["O", 0.5071, 0.3595, 0.2272], ["O", 0.2944, 0.2663, 0.1374], ["Ta", 0.0835, 0.1206, 0.3483], ["Sc", 0.87, 0.3089, 0.2784], ["O", 0.1949, 0.2539, 0.3954], ["Ta", 0.0629, 0.5458, 0.2048], ["O", 0.0173, 0.1722, 0.1945], ["Sc", 0.387, 0.4526, 0.5628], ["O", 0.4942, 0.5694, 0.4675], ["O", 0.389, 0.2287, 0.8796], ["Sc", 0.4337, 0.2243, 0.6818], ["O", 0.2308, 0.0221, 0.3278], ["O", 0.4747, 0.73, 0.9635], ["Sc", 0.8875, 0.7939, 0.1931], ["O", 0.7166, 0.6868, 0.8951], ["O", 0.0911, 0.1072, 0.9502], ["O", 0.4881, 0.1024, 0.3049], ["O", 0.6099, 0.4523, 0.0049], ["O", 0.4714, 0.3003, 0.4689], ["O", 0.0152, 0.8783, 0.9351], ["Sc", 0.1788, 0.6524, 0.6182], ["O", 0.5787, 0.8865, 0.1901], ["O", 0.0174, 0.323, 0.6429], ["O", 0.1326, 0.5597, 0.7874], ["O", 0.7807, 0.9073, 0.7813], ["O", 0.0231, 0.9216, 0.1988], ["Sc", 0.4447, 0.3381, 0.046], ["Sc", 0.7366, 0.0879, 0.827], ["Sc", 0.9575, 0.0143, 0.051], ["Sc", 0.3527, 0.6486, 0.0779], ["O", 0.3498, 0.9572, 0.8521], ["O", 0.9637, 0.232, 0.4306], ["Sc", 0.9025, 0.6349, 0.4499], ["Sc", 0.4079, 0.9421, 0.251], ["O", 0.429, 0.8495, 0.6641], ["Sc", 0.2576, 0.4323, 0.8273], ["O", 0.2299, 0.5628, 0.2163], ["Sc", 0.2665, 0.9375, 0.6066], ["O", 0.5352, 0.3954, 0.6741], ["O", 0.8162, 0.1311, 0.9954], ["O", 0.3444, 0.4841, 0.9813], ["Sc", 0.6652, 0.446, 0.7957], ["Ta", 0.4559, 0.0691, 0.9375], ["O", 0.0136, 0.698, 0.3119], ["Sc", 0.36, 0.7606, 0.8231], ["O", 0.2215, 0.7867, 0.4869], ["O", 0.0193, 0.5542, 0.5711], ["O", 0.284, 0.3383, 0.6671], ["O", 0.1144, 0.3329, 0.8788], ["O", 0.6567, 0.6188, 0.6711], ["O", 0.7999, 0.9111, 0.0869], ["Sc", 0.5497, 0.9866, 0.6012], ["O", 0.3827, 0.02, 0.0821], ["O", 0.7463, 0.1722, 0.244], ["O", 0.795, 0.8351, 0.3499], ["Sc", 0.8284, 0.929, 0.4999], ["Sc", 0.1392, 0.851, 0.326], ["Sc", 0.3519, 0.6591, 0.3584], ["O", 0.3888, 0.0735, 0.5731], ["O", 0.0418, 0.4045, 0.1159], ["O", 0.844, 0.4362, 0.8954], ["Ta", 0.7776, 0.7481, 0.7282], ["O", 0.7434, 0.336, 0.426], ["O", 0.7254, 0.6751, 0.1487], ["Sc", 0.1654, 0.9569, 0.8661]]}, "structure_after_r2scan": {"lattice_angstrom": [[10.73, -0.251, 0.164], [-0.251, 10.945, -0.025], [0.164, -0.025, 10.886]], "sites_fractional": [["O", 0.2247, 0.0778, 0.6771], ["Sc", 0.9472, 0.4874, 0.7318], ["Sc", 0.1433, 0.2606, 0.0464], ["Sc", 0.6246, 0.8099, 0.0426], ["O", 0.7836, 0.4361, 0.6331], ["O", 0.7734, 0.3981, 0.163], ["O", 0.2869, 0.79, 0.2361], ["Sc", 0.6712, 0.0595, 0.1403], ["Sc", 0.1026, 0.2224, 0.7537], ["Sc", 0.6328, 0.5135, 0.2118], ["O", 0.8931, 0.6584, 0.7999], ["O", 0.5445, 0.0843, 0.7732], ["Sc", 0.7546, 0.3106, 0.9993], ["Sc", 0.8411, 0.2409, 0.6117], ["O", 0.9266, 0.1236, 0.7252], ["O", 0.6171, 0.9802, 0.9632], ["O", 0.7265, 0.0747, 0.5387], ["O", 0.6554, 0.8093, 0.5586], ["Sc", 0.0603, 0.7164, 0.8921], ["O", 0.9664, 0.6357, 0.0645], ["Sc", 0.6146, 0.7567, 0.3456], ["Sc", 0.4966, 0.6996, 0.6044], ["O", 0.4872, 0.6425, 0.2362], ["O", 0.7132, 0.573, 0.3802], ["O", 0.3468, 0.611, 0.7029], ["Sc", 0.7928, 0.5923, 0.9723], ["O", 0.1727, 0.8052, 0.7457], ["Sc", 0.639, 0.4475, 0.508], ["O", 0.9655, 0.4651, 0.3429], ["Sc", 0.3863, 0.2615, 0.2911], ["O", 0.2359, 0.525, 0.4794], ["O", 0.2236, 0.6973, 0.9653], ["Sc", 0.6134, 0.1674, 0.4193], ["O", 0.0098, 0.9848, 0.4313], ["O", 0.8886, 0.7676, 0.5863], ["O", 0.5826, 0.2008, 0.0317], ["O", 0.729, 0.2526, 0.7896], ["Sc", 0.0811, 0.4037, 0.4776], ["O", 0.4516, 0.8145, 0.4243], ["O", 0.4975, 0.3882, 0.2042], ["O", 0.3026, 0.2621, 0.1284], ["Ta", 0.0967, 0.1283, 0.3599], ["Sc", 0.8576, 0.2947, 0.2893], ["O", 0.2106, 0.2677, 0.3981], ["Ta", 0.0442, 0.5381, 0.1933], ["O", 0.0474, 0.1505, 0.1998], ["Sc", 0.3725, 0.4296, 0.5532], ["O", 0.4837, 0.5705, 0.4788], ["O", 0.3881, 0.22, 0.887], ["Sc", 0.4101, 0.1984, 0.6979], ["O", 0.2436, 0.0158, 0.3656], ["O", 0.4632, 0.7477, 0.9768], ["Sc", 0.8832, 0.787, 0.1858], ["O", 0.7096, 0.7357, 0.8959], ["O", 0.1008, 0.1158, 0.9337], ["O", 0.4977, 0.1172, 0.2883], ["O", 0.6248, 0.4535, 0.9673], ["O", 0.4843, 0.3201, 0.4471], ["O", 0.0089, 0.8876, 0.921], ["Sc", 0.169, 0.6581, 0.6185], ["O", 0.5871, 0.8912, 0.2183], ["O", 0.012, 0.3365, 0.6426], ["O", 0.1113, 0.5665, 0.7796], ["O", 0.7463, 0.9209, 0.7367], ["O", 0.0353, 0.9018, 0.1806], ["Sc", 0.453, 0.3471, 0.0305], ["Sc", 0.7648, 0.0824, 0.8376], ["Sc", 0.9699, 0.0139, 0.053], ["Sc", 0.3479, 0.6462, 0.0863], ["O", 0.3307, 0.9589, 0.8795], ["O", 0.9718, 0.23, 0.4347], ["Sc", 0.8879, 0.6361, 0.4423], ["Sc", 0.4101, 0.9437, 0.2637], ["O", 0.4262, 0.856, 0.673], ["Sc", 0.2585, 0.471, 0.8275], ["O", 0.2126, 0.5568, 0.2148], ["Sc", 0.3061, 0.9462, 0.5569], ["O", 0.5197, 0.3717, 0.6709], ["O", 0.8286, 0.1417, 0.0063], ["O", 0.3553, 0.489, 0.9794], ["Sc", 0.6584, 0.4225, 0.7787], ["Ta", 0.4627, 0.0697, 0.9468], ["O", 0.0072, 0.6908, 0.3041], ["Sc", 0.3469, 0.7776, 0.8396], ["O", 0.2131, 0.7836, 0.4846], ["O", 0.0098, 0.5639, 0.5591], ["O", 0.2712, 0.3327, 0.6825], ["O", 0.1282, 0.347, 0.8856], ["O", 0.6396, 0.6158, 0.6936], ["O", 0.8026, 0.9193, 0.0984], ["Sc", 0.5822, 0.9722, 0.6347], ["O", 0.4022, 0.0119, 0.0974], ["O", 0.7538, 0.1414, 0.2777], ["O", 0.8038, 0.8126, 0.3574], ["Sc", 0.8387, 0.9238, 0.5018], ["Sc", 0.1306, 0.8483, 0.3223], ["Sc", 0.3386, 0.6621, 0.3646], ["O", 0.4575, 0.0744, 0.5468], ["O", 0.0272, 0.3838, 0.1252], ["O", 0.8483, 0.4399, 0.8886], ["Ta", 0.7614, 0.7489, 0.7221], ["O", 0.7382, 0.3122, 0.4399], ["O", 0.7225, 0.671, 0.1343], ["Sc", 0.155, 0.9739, 0.8271]]}, "run_times": ["r²SCAN and HSE06 on the channel's crystal in our DFT code (8 atoms): 8 s on 16 vCPUs (Intel Xeon).", "melt and quench of the insulator on the channel with PET-MAD, 10 runs (279 atoms): 641 to 1,990 s each on 16 vCPUs (AMD EPYC, Intel Xeon).", "r²SCAN relaxation of the stack in our DFT code, 10 runs (375 atoms): 210 to 721 s each on 16 vCPUs (Intel Xeon).", "melt, quench and vibrations of the glass with PET-MAD, on its energy's gradient, 6 runs (104 atoms): 2,960 to 3,583 s each on 4 vCPUs (AMD EPYC).", "r²SCAN relaxation of the glass in our DFT code, 6 runs (104 atoms): 109 to 654 s each on 16 vCPUs (AMD EPYC, Intel Xeon).", "levels of the glass in our DFT code, once with HSE06 and twice with dielectric-dependent PBE0, 6 runs (104 atoms): 210 to 414 s each on 16 vCPUs (AMD EPYC)."]}